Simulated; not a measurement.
{"title": "First ligand exchange, on hydroxylated α-Al₂O₃(0001), with 15.3 bridging OH per nm²: Si(NMe₂)₄ binds at O–H and loses NMe₂ as HNMe₂", "sort": "first ligand exchange", "process": "Steps of this sort occur in a precursor's half-cycle of atomic layer deposition. These molecules and this surface are one of many combinations that were calculated for comparison, and need not be a working process.", "equation": "O–H* + Si(NMe₂)₄ → O–Si(NMe₂)₃* + HNMe₂", "notation": "A star marks what is bound to the surface. NMe₂ is dimethylamido.", "surface": "hydroxylated α-Al₂O₃(0001), with 15.3 bridging OH per nm²", "molecules": ["Si(NMe₂)₄, tetrakis(dimethylamino)silane", "HNMe₂, dimethylamine"], "series": [{"series": "on several surfaces: Si(NMe₂)₄ binds at X–H and loses NMe₂ as HNMe₂", "what_changes": "the surface", "here": "hydroxylated α-Al₂O₃(0001), with 15.3 bridging OH per nm²"}, {"series": "on hydroxylated α-Al₂O₃(0001), with 15.3 bridging OH per nm²: M(NMe₂)₄ binds at O–H and loses NMe₂ as HNMe₂", "what_changes": "the central atom M", "here": "Si"}, {"series": "on hydroxylated α-Al₂O₃(0001), with 15.3 bridging OH per nm²: SiL₄ binds at O–H and loses L as HL", "what_changes": "the ligand L", "here": "NMe₂"}, {"series": "on hydroxylated α-Al₂O₃(0001), with 15.3 bridging OH per nm²: a precursor of Si binds at O–H and loses NMe₂ as HNMe₂", "what_changes": "the rest of the precursor", "here": "Si(NMe₂)₄"}], "method": {"slab": "The slab was cut from the bulk crystal, with 4 Al–O₃–Al layers, of which the lowest is held. Each outer Al was replaced by three H. Its back is bare and relaxed. The cell has r²SCAN+rVV10's own lattice constants. For this record DFT relaxed all but the 35 held atoms of the slab's 154 (Al₄₉H₂₁O₈₄), in a periodic cell of 12.58 by 12.58 Å at 120° (1.37 nm²) that is 27.5 Å high. Any DFT that went into making the slab beforehand, as for its lattice constants, was done in our DFT code, another plane-wave PAW code.", "dft": "Plane-wave PAW DFT in VASP 6.6.1, with a cutoff of 500 eV, the Γ point alone, Gaussian smearing of 0.01 eV and a dipole correction. Each gas is one molecule in a box, at the same cutoff. The PAW datasets are VASP's Al, C_GW_new, H_GW, N_GW_new, O_GW_new and Si, whose projectors are applied in real space on slabs. Structures were converged on r²SCAN+rVV10's own forces, to 0.03 eV/Å unless a doubt says otherwise, by our optimiser, in which a learned potential only chooses the next point. Each energy is then a single point from a fresh start, with its total moment held at a whole number. Where a closed shell on a slab had orbitals that polarise easily, or a narrow gap, a start with opposed moments was tried too, and a triplet if that won, if the gap was narrow or, in r²SCAN+rVV10, if one atom had filled and empty levels close together. A molecule with a small gap was tried at other total moments. Other methods began from r²SCAN+rVV10's moments, and on a slab kept an open shell's total. The lowest state is given, and that search can miss a lower one. The values in HSE06-D3(BJ), rev-vdW-DF2 and RPBE are such single points on r²SCAN+rVV10's structures, and not those methods' own minima or saddles. RPBE has no dispersion term, so can put a state that dispersion binds, as it does a large adsorbed molecule, far too high. Short launches in RPBE start each run, seed its spins, and print the charges of r²SCAN+rVV10's orbitals, which they then hold still. Their energies and forces, of which VASP can warn, aren't used.", "search": "Paths were searched with the potential PET-MAD (PET-MAD-S 1.6, learned from r²SCAN without spin), with D3(BJ) added. From 18 choices of reacting atoms it relaxed 224 poses with the bonds half made, tried to climb from 33 of them to saddles, and drove the bonds from 20 other starts, and found 30 paths, repeats included. The choices were of these sorts: at an OH bonded to two Al, with that group's own hydrogen; at an OH bonded to two Al, with the proton of a neighbour, an OH bonded to two Al. A second learned potential made 192 further searches for saddles and relaxed 200 poses of the adsorbed gas. The path that is given began as the second potential's proposal. 7 of the lowest paths were then tried in DFT. The record gives one that runs downhill from the gas if there is one, and otherwise the lowest, preferring those without side reactions. Each saddle has a negative curvature in DFT, and was followed down on both sides. A lower path, or another reaction altogether, may exist. Any barrier between the gas and the path's start wasn't searched for in DFT.", "zero_point_terms": "They are harmonic, from the vibrations of 17 atoms at and around the reacting bonds, with all the others held. Each is for r²SCAN+rVV10's own states, and needn't suit a method whose value is between others. None is given for a value whose free molecule isn't wholly among those atoms. DFT's are from central differences of 0.03 Å, which soften the turning of an X–H, so that a free H₂'s or HF's reads up to about 200i cm⁻¹. "}, "known_errors": ["This sort of step missed our check against measurements. Against 4 measured apparent activation energies, of silanes with silica's OH and of water with Al–CH₃, with zero-point terms added, r²SCAN+rVV10 was off by 0.27 eV on average (31% of their mean size), and too low in 2. On the same structures the error was 0.26 eV (30%) in HSE06-D3(BJ), 0.28 eV (33%) in rev-vdW-DF2, 0.48 eV (56%) in RPBE. Of 5 differences over 0.3 eV between those cases, r²SCAN+rVV10 had the right sign in 3, and was off by 0.45 eV (55%) on average. One reference was measured in supercritical CO₂, and one is our slope through two measured rates. No barrier of a metal precursor, or on a nitride, was checked. As a rough test of energies, one molecule's ligand exchanges in r²SCAN+rVV10 released this share of a whole cycle's measured heat, which includes the film's condensation: 72% for Al₂O₃. These checks, and any counts of repeated searches, are from calculations in our DFT code, another code. On our DFT code's structures for 81 cases, VASP's barriers and energies differed from that code's by a mean 0.016 eV in r²SCAN+rVV10 (1.4% of their mean size), by 0.009 eV or less in HSE06-D3(BJ) and RPBE (under 1%), and by 0.031 eV in rev-vdW-DF2 (3%). In the 38 quickest of 64 cases that were repeated whole, r²SCAN+rVV10's values differed by a median 0.013 eV (1%). But three of those searches ended with another path or site, and had values up to fourfold, or 1.5 eV, apart.", "In 97 random steps of this kind, searched with one potential, a second search with twice the tries found a path more than 0.1 eV lower, or one with no barrier, in 16, where barriers averaged 0.9 eV. Three slower ones hadn't ended, and neither search can find a mechanism that wasn't among its routes.", "In our DFT code, a finer k-mesh moved barriers and reaction energies by under 0.01 eV on average (under 1%), and by 0.17 eV at most.", "Energies are electronic ones, extrapolated to no smearing, with no zero-point, thermal or entropy terms and no spin–orbit coupling. They hold for this slab and coverage, and the slab's size wasn't varied for this case."], "reacting_bonds": {"site_and_mechanism": "at an OH bonded to two Al, with that group's own hydrogen", "bonds_to_form": ["H135–N157", "Si155–O114"], "bonds_to_break": ["O114–H135"], "bonds_free_to_break_or_stay": ["Si155–N157"]}, "outcome": "One saddle was found on the path.", "values": [{"quantity": "barrier", "definition": "The energy of the saddle less that of the adsorbed complex. The path itself starts 0.05 eV above the latter, and no barrier between those two was calculated.", "eV": {"r²SCAN+rVV10": 2.6, "HSE06-D3(BJ)": 2.71, "rev-vdW-DF2": 2.48, "RPBE": 3.71}, "agreement": "The slab's 3 methods with dispersion span 0.23 eV, or 9% of r²SCAN+rVV10's value.", "zero_point_term_to_add_eV": {"r²SCAN+rVV10": 0.02}}, {"quantity": "saddle's energy from the gas", "definition": "The energy of the saddle less that of the reactants apart. It's negative where the saddle lies below the gas's level.", "eV": {"r²SCAN+rVV10": 1.71, "HSE06-D3(BJ)": 1.76, "rev-vdW-DF2": 1.7, "RPBE": 4.35}, "agreement": "The slab's 3 methods with dispersion agree on the sign, and span 0.06 eV, or 4% of r²SCAN+rVV10's value. RPBE, without dispersion, has the same sign as r²SCAN+rVV10."}, {"quantity": "reverse barrier", "definition": "The energy of the saddle less that of the path's end.", "eV": {"r²SCAN+rVV10": 2.73, "HSE06-D3(BJ)": 2.88, "rev-vdW-DF2": 2.57, "RPBE": 3.0}, "agreement": "The slab's 3 methods with dispersion span 0.31 eV, or 11% of r²SCAN+rVV10's value.", "zero_point_term_to_add_eV": {"r²SCAN+rVV10": 0.04}}, {"quantity": "largest rise", "definition": "Each method's own largest rise from one state to a later one, between the reactants and the products, among the states that it calculated. In r²SCAN+rVV10 it's from the adsorbed complex to the saddle.", "eV": {"r²SCAN+rVV10": 2.6, "HSE06-D3(BJ)": 2.71, "rev-vdW-DF2": 2.48, "RPBE": 4.35}, "agreement": "The slab's 3 methods with dispersion span 0.23 eV, or 9% of r²SCAN+rVV10's value.", "zero_point_term_to_add_eV": {"r²SCAN+rVV10": 0.02}}, {"quantity": "adsorption energy", "definition": "The energy of the adsorbed complex less that of the reactants apart. It's negative where the gas binds, before it reacts. Only places near the reacting sites were searched.", "eV": {"r²SCAN+rVV10": -0.88, "HSE06-D3(BJ)": -0.95, "rev-vdW-DF2": -0.78, "RPBE": 0.64}, "agreement": "The slab's 3 methods with dispersion agree on the sign, and span 0.17 eV, or 19% of r²SCAN+rVV10's value. RPBE, without dispersion, has the opposite sign to r²SCAN+rVV10."}, {"quantity": "reaction energy", "definition": "The energy of the products apart less that of the reactants apart. It's negative where the step releases energy. The surface after was relaxed from this path's end, and may not be in its lowest form.", "eV": {"r²SCAN+rVV10": -0.52, "HSE06-D3(BJ)": -0.62, "rev-vdW-DF2": -0.41, "RPBE": 1.09}, "agreement": "The slab's 3 methods with dispersion agree on the sign, and span 0.21 eV, or 40% of r²SCAN+rVV10's value. RPBE, without dispersion, has the opposite sign to r²SCAN+rVV10."}, {"quantity": "reaction energy to the lowest product found", "definition": "The same equation's energy, to the lowest product of a separate search over sites and conformers, which a learned potential proposed and DFT relaxed. No path to that product was calculated. This case's series take this value. Its route or site, before it relaxed: at an OH bonded to two Al, with that group's own hydrogen. In it O114 is bonded to Si155, Al110 and Al100; Si155 is bonded to O114, N184, N157 and N175.", "eV": {"r²SCAN+rVV10": -0.6, "HSE06-D3(BJ)": -0.69, "rev-vdW-DF2": -0.49, "RPBE": 0.97}, "agreement": "The slab's 3 methods with dispersion agree on the sign, and span 0.20 eV, or 33% of r²SCAN+rVV10's value. RPBE, without dispersion, has the opposite sign to r²SCAN+rVV10."}, {"quantity": "reaction energy before anything leaves", "definition": "The energy of the path's end less that of the reactants apart.", "eV": {"r²SCAN+rVV10": -1.02, "HSE06-D3(BJ)": -1.11, "rev-vdW-DF2": -0.86, "RPBE": 1.35}, "agreement": "The slab's 3 methods with dispersion agree on the sign, and span 0.25 eV, or 25% of r²SCAN+rVV10's value. RPBE, without dispersion, has the opposite sign to r²SCAN+rVV10."}, {"quantity": "desorption energy of what leaves", "definition": "The energy of the products apart less that of the path's end. It includes the surface's relaxation afterwards, and no barrier to it was searched for.", "eV": {"r²SCAN+rVV10": 0.5, "HSE06-D3(BJ)": 0.49, "rev-vdW-DF2": 0.46, "RPBE": -0.27}, "agreement": "The slab's 3 methods with dispersion agree on the sign, and span 0.04 eV, or 8% of r²SCAN+rVV10's value. RPBE, without dispersion, has the opposite sign to r²SCAN+rVV10.", "zero_point_term_to_add_eV": {"r²SCAN+rVV10": -0.03}}], "notes": ["Where two minima follow each other on the path, the saddle between them wasn't located. They can differ in conformation or in bonding.", "No rate is given, since the barrier or the vibrations that were calculated don't support one.", "HSE06-D3(BJ)'s exact exchange is on VASP's coarser grid (PRECFOCK = Fast). "], "states": {"about": "All of these are r²SCAN+rVV10's, unless a key names another method. An atom's number is its place in the cell, and a bonded neighbour is any atom within about 1.3 times the sum of the covalent radii, which at a saddle can be a mere contact. Energies count from the surface before the step, with any arriving gas far away. An imaginary wavenumber is from DFT's curvature along a direction that the optimiser's model gave, so its size is roughly a lower limit. Stiff vibrations are the harmonic ones above 1300 cm⁻¹, of the atoms around the reacting bonds alone. A slab's gap and edges are those of the whole thin slab at its k-points, surface states and underside included, so they aren't the material's own. Where a molecule has no bound empty level, its LUMO is a state of its box. The dipole is the whole cell's, and is positive where its positive end is on top. Bader's charges are from VASP's smooth valence density, in basins that critic2 found, and in tests lay up to 0.23 e from those of our DFT code (about 6% of Si's, and 10% of H's). Bader's charges are left out where their basins were doubtful, and on a slab with covalent bonds between like atoms, where their signs can mislead. Hirshfeld's are on another scale, and are usually several times smaller. ", "in_order": [{"state": "the surface before the step", "is": "a minimum", "lengths_Å": {"O114–H135": 0.96}, "stiff_vibrations_per_cm": [3805], "bonded_neighbours_Å": {"O114": "H135 0.96, Al110 1.83, Al100 1.94", "H135": "O114 0.96"}, "bader_charges_e": {"O114": -1.45, "H135": 0.61}, "hirshfeld_charges_e": {"O114": -0.26, "H135": 0.15}, "gap_eV": {"r²SCAN+rVV10": 4.96, "HSE06-D3(BJ)": 5.6}, "band_edges_from_the_vacuum_eV": {"r²SCAN+rVV10": {"highest_filled": -5.57, "lowest_empty": -0.6}, "HSE06-D3(BJ)": {"highest_filled": -6.36, "lowest_empty": -0.76}}, "dipole_e_Å": 0.85}, {"state": "the arriving gas", "is": "a molecule of SiC₈H₂₄N₄", "lengths_Å": {"Si155–N157": 1.72}, "bonded_neighbours_Å": {"Si155": "N157 1.72, N166 1.72, N175 1.72, N184 1.72"}, "hirshfeld_charges_e": {"Si155": 0.45, "N157": -0.18}, "homo_lumo_gap_eV": {"r²SCAN+rVV10": 4.47, "HSE06-D3(BJ)": 4.87}}, {"state": "the adsorbed complex", "is": "a minimum off the path, the lowest that was found with the gas whole, which may lie at another site", "energy_eV": -0.88, "lengths_Å": {"Si155–N157": 1.72, "H180–O128": 2.19, "N166–H135": 2.29}, "bonded_neighbours_Å": {"O128": "H151 0.97, Al109 1.81, Al100 1.91", "H135": "O114 0.97", "Si155": "N175 1.71, N157 1.72, N184 1.73, N166 1.73", "N166": "C167 1.45, C165 1.46, Si155 1.73", "H180": "C176 1.09"}, "bader_charges_e": {"O128": -1.52, "H135": 0.64, "Si155": 3.09, "N157": -1.57, "N166": -1.52, "H180": 0.12, "sum over the atoms from the gas": 0.02}, "hirshfeld_charges_e": {"O128": -0.28, "H135": 0.13, "Si155": 0.47, "N157": -0.18, "N166": -0.17, "H180": 0.04}, "gap_eV": {"r²SCAN+rVV10": 4.18, "HSE06-D3(BJ)": 4.69}, "dipole_e_Å": 0.96}, {"state": "the path's start", "is": "a minimum", "energy_eV": -0.83, "lengths_Å": {"H135–N157": 2.25, "Si155–O114": 4.13, "O114–H135": 0.97, "Si155–N157": 1.74}}, {"state": "the saddle", "is": "a saddle", "energy_eV": 1.71, "lengths_Å": {"H135–N157": 1.05, "Si155–O114": 2.2, "O114–H135": 2.27, "Si155–N157": 1.91}, "angles_deg": {"O114–H135–N157": 103, "Si155–N157–H135": 108, "H135–O114–Si155": 66, "N157–Si155–O114": 82}, "bonded_neighbours_Å": {"O114": "Al110 1.83, Al100 2.03, Si155 2.20", "H135": "N157 1.05", "Si155": "N166 1.77, N175 1.78, N184 1.85, N157 1.91, O114 2.20"}, "bader_charges_e": {"O114": -1.58, "H135": 0.57, "Si155": 3.04, "N157": -1.4}, "hirshfeld_charges_e": {"O114": -0.37, "H135": 0.09, "Si155": 0.53, "N157": -0.05}, "gap_eV": {"r²SCAN+rVV10": 3.5, "HSE06-D3(BJ)": 4.07}, "dipole_e_Å": 0.97}, {"state": "intermediate 1", "is": "a minimum", "energy_eV": 1.49, "lengths_Å": {"H135–N157": 1.03, "Si155–O114": 1.72, "O114–H135": 2.31, "Si155–N157": 2.08}, "other_bonds_since_the_reactants": "Al100–O114 parted"}, {"state": "the path's end", "is": "a minimum", "energy_eV": -1.02, "lengths_Å": {"H135–N157": 1.02, "Si155–O114": 1.64, "O114–H135": 4.31, "Si155–N157": 4.71}, "bonded_neighbours_Å": {"O114": "Si155 1.64, Al110 1.86, Al100 2.17", "H135": "N157 1.02", "Si155": "O114 1.64, N184 1.73, N166 1.76, N175 1.77"}, "bader_charges_e": {"O114": -1.64, "H135": 0.41, "Si155": 3.12, "N157": -1.14}, "hirshfeld_charges_e": {"O114": -0.29, "H135": 0.1, "Si155": 0.52, "N157": -0.14}, "gap_eV": {"r²SCAN+rVV10": 3.97, "HSE06-D3(BJ)": 4.56}, "dipole_e_Å": 0.75}, {"state": "the surface after the step", "is": "a minimum", "lengths_Å": {"Si155–O114": 1.63}, "bonded_neighbours_Å": {"O114": "Si155 1.63, Al110 1.86, Al100 2.16", "Si155": "O114 1.63, N184 1.73, N166 1.76, N175 1.77"}, "bader_charges_e": {"O114": -1.64, "Si155": 3.12}, "hirshfeld_charges_e": {"O114": -0.29, "Si155": 0.53}, "gap_eV": {"r²SCAN+rVV10": 3.97, "HSE06-D3(BJ)": 4.55}, "band_edges_from_the_vacuum_eV": {"r²SCAN+rVV10": {"highest_filled": -4.61, "lowest_empty": -0.64}, "HSE06-D3(BJ)": {"highest_filled": -5.26, "lowest_empty": -0.71}}, "dipole_e_Å": 0.86}, {"state": "the leaving gas", "is": "a molecule of C₂H₇N", "lengths_Å": {"H135–N157": 1.01}, "bonded_neighbours_Å": {"H135": "N157 1.01"}, "bader_charges_e": {"H135": 0.4, "N157": -1.14}, "hirshfeld_charges_e": {"H135": 0.1, "N157": -0.17}, "homo_lumo_gap_eV": {"r²SCAN+rVV10": 5.13, "HSE06-D3(BJ)": 5.61}}]}, "structures": {"about": "Positions in Å of the reacting groups and the atoms that hold them, with the vacuum along +z. The slab is periodic in its plane, so two bonded atoms may be printed a cell apart. The minima and saddles are r²SCAN+rVV10's."}, "run_times": ["search for the step's paths with the learned potential PET-MAD and D3(BJ) (191 atoms): 15,802 s on 16 vCPUs (AMD EPYC).", "first guesses at the step's saddles with the learned potential PET-MAD and D3(BJ) (191 atoms): 1,563 s on 16 vCPUs (AMD EPYC).", "searches for saddles and their ends with a learned potential, and not DFT, 3 runs (191 atoms): 41 to 304 s each on one shared H100.", "turning groups about their bonds, with no energies: 4 s on 4 vCPUs (AMD EPYC).", "relaxations with a learned potential, and not DFT, 2 runs (181 to 191 atoms): 36 to 37 s each on one shared H100.", "checks of the proposed structures with the learned potential PET-MAD and D3(BJ), 2 runs (191 atoms): 94 to 312 s each on 8 vCPUs (AMD EPYC, Intel Xeon).", "r²SCAN+rVV10 relaxation in VASP, with the learned potential PET-MAD choosing the steps, 11 runs (154 to 191 atoms): 278 to 839 s each on 32 vCPUs (AMD EPYC, Intel Xeon).", "r²SCAN+rVV10 single point in VASP, after a rough start in RPBE, 15 runs (154 to 191 atoms): 344 to 588 s each on 32 vCPUs (AMD EPYC, Intel Xeon).", "r²SCAN+rVV10 relaxation of a molecule in VASP, with the learned potential PET-MAD choosing the steps, 3 runs (10 to 37 atoms): 112 to 1,931 s each on 8 vCPUs (AMD EPYC).", "r²SCAN+rVV10 single point of a molecule in VASP, after a rough start in RPBE, 3 runs (10 to 37 atoms): 127 to 285 s each on 8 vCPUs (AMD EPYC).", "r²SCAN+rVV10 search for saddles and their ends in VASP, with the learned potential PET-MAD choosing the steps, 2 runs (191 atoms): 3,186 to 41,510 s each on 32 vCPUs (AMD EPYC).", "search for the lowest product with the learned potential PET-MAD and D3(BJ) (191 atoms): 941 s on 16 vCPUs (AMD EPYC).", "relaxations with the learned potential PET-MAD and D3(BJ) (181 atoms): 443 s on 16 vCPUs (Intel Xeon).", "rev-vdW-DF2 single point in VASP, after a rough start in RPBE, 6 runs (154 to 191 atoms): 205 to 428 s each on 16 vCPUs (AMD EPYC).", "RPBE single point in VASP, after a rough start in RPBE, 6 runs (154 to 191 atoms): 156 to 369 s each on 16 vCPUs (AMD EPYC, Intel Xeon).", "HSE06-D3(BJ) single point in VASP, after a rough start in RPBE, 6 runs (154 to 191 atoms): 426 to 1,342 s each on 32 vCPUs (AMD EPYC).", "rev-vdW-DF2 single point of a molecule in VASP, after a rough start in RPBE, 2 runs (10 to 37 atoms): 59 to 894 s each on 8 vCPUs (AMD EPYC, Intel Xeon).", "RPBE single point of a molecule in VASP, after a rough start in RPBE, 2 runs (10 to 37 atoms): 37 to 356 s each on 8 vCPUs (AMD EPYC, Intel Xeon).", "HSE06-D3(BJ) single point of a molecule in VASP, after a rough start in RPBE, 2 runs (10 to 37 atoms): 42 to 112 s each on 8 vCPUs (AMD EPYC).", "r²SCAN+rVV10 force constants by finite differences in VASP, 5 runs (154 to 191 atoms): 1,995 to 15,290 s each on 32 vCPUs (AMD EPYC, Intel Xeon).", "r²SCAN+rVV10 force constants by finite differences in VASP, 2 runs (10 to 37 atoms): 1,768 to 9,446 s each on 8 vCPUs (AMD EPYC, Intel Xeon)."]}